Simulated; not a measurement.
{"formula": "Ti3Sn", "space_group": "I4/mmm", "property": "orbital make-up of the electronic states", "method": {"name": "r²SCAN, with Löwdin's projections of the states", "program": "our DFT code", "known_error": "In our tests on 61 crystals, our DFT code and VASP agreed within 0.05 eV on a centre and 1 point on a share nine times in ten, but another choice of orbitals often changes a share by 10 to 60% of itself, and typically moves a centre by 0.1 eV, or by 0.3 for an early metal's d and 0.7 for a metal's p."}, "notes": ["Our DFT code projects the states on free atoms' orbitals, made orthogonal by Löwdin's method, and our own script averages over energy, so counts and shares are approximate.", "A shell's centre is the mean energy of the middle 80% of its filled states, over all its element's atoms, and its marks are the means around their 10% and 90% points. Its count includes its share of the bonds, so a formally empty shell has one too.", "Energies are from the Fermi level, and states are counted down to −17 eV. A shell may have gaps between its marks, so its centre is a mean and needn't be a level. Weight in a distant band can pull a mark far out, and the centre too.", "Densities of states are of both spins, and are converged to about 5%, except beside narrow peaks and in dips. Those at the Fermi level are averaged over about 0.1 eV, so beside a steep edge they take in its tail.", "The rest of the states lies in shells that aren't named, such as most elements' outer s, or in no orbital, as between the atoms. Most metals' empty p shells aren't projected on, so their neighbours' counts and shares take in part of that weight.", "These states are calculated without spin–orbit coupling, which would split Sn 5p.", "The remaining notes are on the crystal's structure and ground state.", "r²SCAN can give a metal moments that are too large, or that the real one lacks, and can choose the wrong order."], "caution": "The crystal's structure or ground state is in some doubt; see the notes after the results.", "structure": {"cell": {"a": 4.055, "c": 8.842}, "sites": [["Ti", "2a", 0, 0, 0], ["Ti", "4d", 0, 0.5, 0.25], ["Sn", "2b", 0, 0, 0.5]], "relaxed_in": "r²SCAN", "starting_structure": "a calculated one from the Open Quantum Materials Database"}, "values": {"filled_shells": {"Ti 3d": {"electrons_per_atom": 2.9, "centre_eV": -1.37, "lower_mark_eV": -3.5, "upper_mark_eV": -0.4}, "Sn 5s": {"electrons_per_atom": 1.4, "centre_eV": -8.41, "lower_mark_eV": -9.3, "upper_mark_eV": -5.9}, "Sn 5p": {"electrons_per_atom": 3.3, "centre_eV": -3.24, "lower_mark_eV": -4.8, "upper_mark_eV": -1.4}}, "states_at_the_fermi_level_per_eV_per_atom": 0.64, "mean_states_per_eV_per_atom_in_ranges_from_the_fermi_level": {"−1.5 to 0 eV": 1.13, "−0.3 to 0 eV": 0.7, "0 to 0.3 eV": 0.73, "0 to 1.5 eV": 1.12}, "shares_at_the_fermi_level_percent": {"Ti 3d": 86, "Sn 5p": 7, "the rest": 7}, "states_at_the_fermi_level_per_eV_per_atom_of_its_element": {"Ti 3d": 0.74, "Sn 5s": 0.006, "Sn 5p": 0.17}}, "ground_state": {"method": "r²SCAN", "program": "our DFT code", "energy_above_hull_meV_per_atom": 27, "magnetic_order": "antiferromagnetic"}, "notes_on_the_results": {"notes": ["Within 1.5 eV of the Fermi level the density of states, per eV and atom and averaged over about 0.1 eV, is highest (1.63) at +0.65 eV. It stays above half of that from +0.23 to +0.88 eV. Within 1.5 eV of the Fermi level it is lowest (0.58) at −0.35 eV.", "The remaining notes are on the crystal's structure and ground state.", "The crystal lies 27 meV per atom above another structure of this formula, one built by analogy in space group Pm-3n.", "Another structure of this formula, one from the Materials Project in space group Cmcm, lies 13 meV per atom below the crystal.", "In its magnetic order, a distortion strains the crystal by up to 0.5% and shifts atoms by up to 0.01 Å, which is averaged out in the structure that is given."]}, "run_times": {"this_property": ["Our DFT code, r²SCAN single point with density of states (8 atoms, 10×10×10 k-mesh, 18×18×18 k-mesh for the density of states, spin-polarised): 3.6 min on 16 vCPUs (Intel Xeon)."]}}